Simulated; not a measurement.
{"material": "amorphous SiO₂/largely crystalline HfO₂ with an oxide layer of 75% P and 25% Nd", "family": "dipole layers between amorphous silica and largely crystalline hafnia", "design": {"dopant": "P", "codopant": "Nd", "share": 25}, "added_cations_1e14_per_cm2": {"Nd": 1.81, "P": 5.44}, "method": "Learned potentials made this structure. NEP89 quenched the two films, and PET-MAD relaxed them, and then, with every mass set to 25 u, melted the middle of the stack at 5000 K, held it at 3200 K for 4.5 ps, cooled it to 1400 K in 9 ps and then to 100 K, and relaxed it. r²SCAN in our DFT code at 500 eV (PAW, Γ point, dipole correction) then relaxed it for up to 12 steps, towards 0.12 eV/Å. Atoms tagged 0 stayed where the potentials put them, and those tagged 2 moved as one body. The undoped stacks' and crystalline oxides' values were calculated beforehand in our DFT code, with the same PAW files. A threshold shift is the vacuum step of a blank, which is the same stack with a layer of HfO₂, less this stack's. The learned potential is poor for open 4f shells, so it melted La in place of Nd, and only the DFT relaxation tells the two apart. There Nd is trivalent, with its 4f electrons held in the core, so their levels are left out of the gap. In trials with P alone, no chain of bonds joined the silica to the hafnia in 3 of 16 cells. The shift of such a cell is that of two separate faces with the oxide between them, and not of a bonded gate stack.", "check_against_measurements": "This method missed its check: for six elements, differences between mean shifts were 0.32 V off, where 0.25 was allowed and predicting no change gives 0.44. That supports a large change's direction, and not its size. The other quantities are unchecked. No measured shift was compared for Nd. No measured shift was compared for P.", "limits": "There is no silicon channel, gate metal or fixed charge, and the layer was put at the interface by hand. The potentials have no explicit long-range electrostatics. PET-MAD's energies favour large dipoles more than r²SCAN's do, so it probably exaggerates differences between layers. The slab's free faces can set its gap. The melt's height is fixed by an assumed volume for each oxide, which the added thickness mostly repeats.", "note": "This is one small glass. Its step scatters from glass to glass by 0.6 to 1.2 V, depending on the layer, so only the mean of many is a prediction. A state's shares are as our DFT code divides it among the atoms, and another division would give other shares.", "caution": "Some of these results are doubtful; see the notes after them.", "zero_of_the_shifts": "The blank only adds HfO₂ to HfO₂, which should shift nothing, yet its vacuum step lies 0.26 ± 0.05 V from that of the stack with no layer, for an unknown cause. So the zero of these shifts is unsure by about that much, and those from the blank were mostly more negative than the measured ones.", "threshold_shift_of_all_cells_V": {"mean": -0.706, "standard_error": 0.099, "cells": 126, "mean_from_the_stack_with_no_layer": -0.432}, "r2SCAN": {"vacuum_step_hafnia_less_silica_eV": -1.029, "slab_gap_eV": 3.907, "highest_filled_state_shares": {"O": 0.95, "Si": 0.0, "Hf": 0.0, "P": 0.04, "Nd": 0.01}, "lowest_empty_state_shares": {"O": 0.39, "Si": 0.0, "Hf": 0.6, "P": 0.0, "Nd": 0.01}, "threshold_shift_V": 0.262, "largest_force_left_eV_per_angstrom": 0.038, "dopants": {"Nd": {"effective_coordination_number": 4.82, "oxygen_bond_angstrom": 2.373, "share_of_its_oxygens_on_Si": 0.2, "share_of_its_oxygens_on_Hf": 0.6}, "P": {"effective_coordination_number": 3.93, "oxygen_bond_angstrom": 1.537, "share_of_its_oxygens_on_Si": 0.17, "share_of_its_oxygens_on_Hf": 0.67}}, "Si_O_Si_bridges": 45, "oxygens_on_one_Si": 6, "O_O_bonds": 0}, "structure_from_the_learned_potentials": {"cell_angstrom": [10.5, 10.5, 30.0], "elements": "O Si Si O O Si Si O O Si O O O O O O Si Si O O O O O Si O O O O O Si O O Si Si Si O O O O O Si O Si O O Si O Si O O O O O O Si Si Si O Si O Si O O O O O Si Si Si O O O O O Hf O O O O O Hf O Hf O Hf O O O O Hf O O O O O Hf O Hf Hf O Hf O O Hf Hf O O O O Hf O O Hf O O Hf Hf O Hf Hf O Hf Hf O O O Hf O O O O Hf O Hf O O Hf Hf O O O O O O O P O P O P O O O O Nd O O O P P O O O O O O Nd O P O", "tags": "10001001011011011111001100001111101001110010110010011001110010110010011122221221212122121122222112222121121211221221121211111121211221122211111111111111111111111111111111", "positions_angstrom": [[2.212, 1.638, 10.331], [0.858, 0.258, 6.507], [0.683, 7.931, 6.159], [0.767, 7.976, 7.789], [8.375, 3.233, 13.357], [5.648, 7.048, 6.414], [1.409, 3.101, 6.572], [4.077, 6.476, 12.261], [6.904, 7.275, 5.361], [3.035, 1.11, 11.639], [0.109, 9.482, 12.068], [8.52, 2.298, 8.034], [4.137, 1.348, 8.636], [6.006, 9.241, 12.96], [2.857, 6.079, 7.879], [2.516, 10.212, 12.252], [2.493, 6.113, 12.058], [7.399, 10.061, 13.099], [9.055, 7.668, 11.068], [1.856, 8.814, 10.13], [10.346, 3.455, 6.314], [1.143, 9.414, 5.625], [2.806, 2.328, 12.696], [9.383, 9.235, 11.054], [4.306, 6.373, 5.758], [8.108, 4.556, 6.813], [7.948, 8.412, 7.446], [8.141, 2.042, 5.561], [8.131, 10.1, 11.65], [7.704, 2.632, 9.405], [8.909, 5.168, 11.647], [2.216, 5.667, 10.512], [5.337, 5.813, 11.373], [8.178, 8.204, 5.825], [5.268, 0.713, 9.672], [1.36, 10.481, 8.03], [1.685, 6.778, 5.631], [4.559, 0.805, 11.141], [5.891, 9.733, 9.277], [1.705, 7.478, 12.388], [8.206, 0.493, 6.115], [6.148, 6.028, 7.562], [9.198, 3.619, 11.959], [6.993, 0.261, 7.21], [2.228, 4.856, 13.131], [1.611, 8.973, 11.762], [1.627, 2.932, 8.159], [8.802, 3.104, 6.638], [9.926, 9.575, 9.554], [5.395, 8.51, 7.143], [6.852, 3.969, 9.064], [8.705, 2.768, 10.68], [4.719, 5.94, 9.868], [9.749, 0.4, 6.629], [2.838, 5.842, 6.285], [2.89, 2.368, 9.053], [8.232, 6.342, 10.754], [6.717, 6.647, 11.216], [6.639, 9.308, 7.878], [1.596, 1.596, 5.939], [1.567, 3.287, 13.225], [2.412, 4.269, 5.999], [5.599, 4.54, 12.306], [6.612, 1.566, 9.812], [9.667, 7.594, 5.636], [8.064, 9.692, 5.12], [3.309, 5.384, 9.312], [0.899, 9.18, 8.88], [7.376, 5.182, 8.13], [8.331, 6.026, 9.149], [0.263, 3.349, 12.238], [3.616, 3.792, 9.295], [4.671, 6.59, 23.068], [4.341, 8.34, 24.879], [3.192, 10.09, 24.454], [7.15, 4.84, 24.833], [8.572, 6.114, 18.42], [9.594, 8.343, 24.877], [7.192, 10.094, 22.874], [8.862, 9.905, 19.592], [0.529, 1.341, 23.347], [2.539, 2.376, 16.924], [5.785, 4.84, 23.355], [8.18, 10.088, 16.532], [3.195, 3.09, 24.451], [1.898, 4.846, 24.83], [5.845, 7.17, 14.451], [7.198, 6.584, 22.872], [3.433, 8.223, 20.86], [2.343, 9.861, 20.798], [4.668, 3.09, 23.06], [4.667, 10.093, 23.069], [9.92, 6.594, 23.064], [1.896, 1.341, 24.82], [9.593, 4.846, 24.88], [9.75, 1.448, 19.402], [3.46, 5.684, 20.307], [8.448, 6.591, 24.457], [5.783, 1.343, 23.358], [9.591, 1.336, 24.875], [8.447, 3.092, 24.462], [6.877, 5.214, 16.846], [1.943, 3.094, 22.867], [1.989, 2.9, 20.704], [6.631, 3.059, 17.197], [7.199, 3.091, 22.875], [0.554, 3.08, 19.28], [9.919, 3.095, 23.071], [3.313, 1.303, 20.973], [7.237, 10.146, 20.78], [9.913, 10.091, 23.058], [7.152, 8.34, 24.825], [9.908, 4.761, 19.461], [1.943, 10.088, 22.866], [1.947, 6.59, 22.867], [7.281, 3.268, 20.754], [5.151, 6.606, 20.69], [4.338, 1.345, 24.879], [6.218, 9.737, 17.185], [3.195, 6.59, 24.455], [0.954, 4.771, 21.17], [4.796, 1.418, 19.5], [1.849, 6.689, 20.719], [8.514, 3.061, 18.68], [0.45, 6.476, 19.286], [0.739, 1.23, 20.991], [0.534, 4.845, 23.352], [2.384, 4.856, 17.498], [1.9, 8.343, 24.824], [8.361, 1.51, 20.888], [0.832, 8.518, 21.173], [8.446, 10.09, 24.456], [7.149, 1.345, 24.834], [1.122, 1.224, 16.107], [6.16, 8.374, 21.241], [4.34, 4.836, 24.874], [0.533, 8.344, 23.349], [5.781, 8.342, 23.355], [3.377, 3.068, 19.087], [5.927, 1.337, 21.206], [5.899, 4.828, 21.297], [8.704, 4.618, 20.92], [6.08, 6.28, 18.964], [0.088, 0.745, 17.73], [5.706, 9.547, 15.31], [5.21, 8.562, 14.214], [8.358, 9.258, 14.152], [7.511, 2.466, 14.395], [8.168, 2.375, 15.768], [9.178, 9.637, 15.434], [6.021, 3.022, 19.158], [1.143, 2.715, 14.652], [5.786, 1.245, 17.277], [7.144, 7.786, 17.351], [9.942, 8.329, 18.26], [2.35, 10.139, 16.472], [5.972, 10.2, 19.229], [3.751, 8.529, 14.06], [7.14, 6.338, 17.858], [2.936, 9.525, 17.75], [7.218, 1.09, 13.708], [1.88, 8.695, 18.514], [4.272, 8.858, 17.492], [4.612, 3.772, 16.935], [6.204, 3.185, 14.75], [10.13, 0.262, 15.03], [4.838, 5.123, 14.4], [3.181, 0.136, 18.848], [3.188, 3.619, 17.573], [9.923, 8.42, 15.934]]}, "structure_after_r2SCAN": {"cell_angstrom": [10.5, 10.5, 30.0], "elements": "O Si Si O O Si Si O O Si O O O O O O Si Si O O O O O Si O O O O O Si O O Si Si Si O O O O O Si O Si O O Si O Si O O O O O O Si Si Si O Si O Si O O O O O Si Si Si O O O O O Hf O O O O O Hf O Hf O Hf O O O O Hf O O O O O Hf O Hf Hf O Hf O O Hf Hf O O O O Hf O O Hf O O Hf Hf O Hf Hf O Hf Hf O O O Hf O O O O Hf O Hf O O Hf Hf O O O O O O O P O P O P O O O O Nd O O O P P O O O O O O Nd O P O", "tags": "10001001011011011111001100001111101001110010110010011001110010110010011122221221212122121122222112222121121211221221121211111121211221122211111111111111111111111111111111", "positions_angstrom": [[2.241, 1.653, 10.331], [0.858, 0.258, 6.507], [0.683, 7.931, 6.159], [0.767, 7.976, 7.789], [8.648, 3.293, 13.19], [5.648, 7.048, 6.414], [1.409, 3.101, 6.572], [4.202, 6.551, 12.218], [6.904, 7.275, 5.361], [3.084, 1.149, 11.632], [0.151, 9.512, 12.015], [8.52, 2.298, 8.034], [4.173, 1.392, 8.64], [6.204, 9.291, 12.761], [2.857, 6.079, 7.879], [2.532, 10.275, 12.259], [2.613, 6.212, 12.046], [7.542, 10.183, 12.966], [9.077, 7.744, 11.003], [1.88, 8.84, 10.119], [10.346, 3.455, 6.314], [1.143, 9.414, 5.625], [2.904, 2.385, 12.676], [9.433, 9.3, 10.99], [4.306, 6.373, 5.758], [8.108, 4.556, 6.813], [7.948, 8.412, 7.446], [8.141, 2.042, 5.561], [8.232, 10.252, 11.503], [7.728, 2.647, 9.403], [9.056, 5.248, 11.531], [2.279, 5.771, 10.512], [5.409, 5.836, 11.305], [8.178, 8.204, 5.825], [5.301, 0.738, 9.673], [1.36, 10.481, 8.03], [1.685, 6.778, 5.631], [4.596, 0.818, 11.138], [5.904, 9.75, 9.274], [1.814, 7.556, 12.413], [8.206, 0.493, 6.115], [6.148, 6.028, 7.562], [9.4, 3.707, 11.791], [6.993, 0.261, 7.21], [2.38, 4.95, 13.097], [1.66, 9.024, 11.748], [1.627, 2.932, 8.159], [8.802, 3.104, 6.638], [9.942, 9.617, 9.49], [5.395, 8.51, 7.143], [6.852, 3.969, 9.064], [8.824, 2.821, 10.583], [4.767, 5.957, 9.816], [9.749, 0.4, 6.629], [2.838, 5.842, 6.285], [2.903, 2.39, 9.054], [8.301, 6.398, 10.682], [6.788, 6.661, 11.154], [6.639, 9.308, 7.878], [1.596, 1.596, 5.939], [1.693, 3.418, 13.114], [2.412, 4.269, 5.999], [5.658, 4.55, 12.215], [6.654, 1.576, 9.841], [9.667, 7.594, 5.636], [8.064, 9.692, 5.12], [3.335, 5.417, 9.309], [0.899, 9.18, 8.88], [7.376, 5.182, 8.13], [8.364, 6.044, 9.09], [0.476, 3.477, 12.023], [3.599, 3.822, 9.318], [5.155, 6.847, 22.71], [4.825, 8.596, 24.521], [3.676, 10.347, 24.095], [7.634, 5.097, 24.474], [9.036, 6.39, 17.984], [10.078, 8.6, 24.518], [7.676, 10.35, 22.515], [9.291, 10.128, 19.28], [1.013, 1.597, 22.988], [2.965, 2.508, 16.512], [6.269, 5.096, 22.996], [8.525, 10.313, 16.29], [3.679, 3.347, 24.092], [2.382, 5.102, 24.471], [6.039, 7.277, 14.312], [7.682, 6.841, 22.513], [3.895, 8.491, 20.538], [2.785, 10.104, 20.441], [5.152, 3.347, 22.702], [5.151, 10.35, 22.71], [10.404, 6.851, 22.705], [2.38, 1.597, 24.461], [10.077, 5.102, 24.521], [10.162, 1.685, 19.093], [3.912, 5.973, 19.863], [8.932, 6.847, 24.098], [6.268, 1.599, 22.999], [10.075, 1.593, 24.516], [8.931, 3.348, 24.103], [7.252, 5.428, 16.526], [2.427, 3.351, 22.508], [2.406, 3.146, 20.335], [7.016, 3.286, 16.908], [7.683, 3.348, 22.516], [0.953, 3.314, 18.915], [10.403, 3.351, 22.712], [3.739, 1.568, 20.613], [7.667, 10.39, 20.44], [10.397, 10.347, 22.7], [7.636, 8.597, 24.466], [10.336, 5.016, 19.058], [2.427, 10.344, 22.508], [2.432, 6.847, 22.508], [7.711, 3.534, 20.392], [5.597, 6.861, 20.348], [4.822, 1.602, 24.52], [6.577, 9.946, 16.909], [3.679, 6.846, 24.096], [1.416, 5.023, 20.799], [5.218, 1.654, 19.148], [2.3, 6.94, 20.355], [8.894, 3.291, 18.333], [0.881, 6.724, 18.934], [1.168, 1.482, 20.641], [1.018, 5.101, 22.994], [2.7, 4.996, 17.01], [2.384, 8.599, 24.465], [8.792, 1.763, 20.547], [1.279, 8.762, 20.822], [8.931, 10.346, 24.097], [7.633, 1.601, 24.476], [1.455, 1.348, 15.82], [6.628, 8.616, 20.887], [4.824, 5.093, 24.515], [1.017, 8.601, 22.99], [6.265, 8.598, 22.996], [3.734, 3.292, 18.684], [6.37, 1.589, 20.852], [6.341, 5.078, 20.946], [9.145, 4.881, 20.522], [6.592, 6.509, 18.669], [0.491, 0.879, 17.45], [5.992, 9.706, 15.063], [5.422, 8.666, 14.044], [8.586, 9.411, 13.961], [7.768, 2.568, 14.213], [8.482, 2.448, 15.55], [9.485, 9.795, 15.19], [6.386, 3.297, 18.842], [1.176, 2.92, 14.53], [6.116, 1.477, 17.011], [7.494, 8.01, 16.978], [10.387, 8.575, 17.988], [2.724, 10.275, 16.156], [6.37, 10.416, 18.92], [3.963, 8.669, 13.935], [7.569, 6.576, 17.495], [3.329, 9.722, 17.446], [7.352, 1.222, 13.544], [2.27, 8.934, 18.259], [4.646, 9.01, 17.232], [4.964, 4.007, 16.569], [6.526, 3.373, 14.598], [10.46, 0.38, 14.737], [5.072, 5.238, 14.322], [3.594, 0.372, 18.492], [3.531, 3.785, 17.168], [10.217, 8.577, 15.701]]}, "notes_on_the_results": {"known_limit": "Where our DFT code holds a lanthanide's 4f shell in the core, it uses pslibrary's PAW files with an added f projector. That projector was set by agreement with VASP, so a repeat in VASP isn't wholly independent. "}, "run_times": ["melt and quench of 2 cells with the learned potential PET-MAD, 64 runs (170 atoms): 2,519 to 5,143 s each on 4 vCPUs (AMD EPYC, Intel Xeon).", "r²SCAN relaxation in our DFT code, 127 runs (170 atoms): 147 to 1,183 s each on 16 vCPUs (AMD EPYC, Intel Xeon).", "HSE06 single point in our DFT code, 4 runs (170 atoms): 701 to 963 s each on 16 vCPUs (Intel Xeon).", "r²SCAN relaxation in our DFT code (170 atoms): 905 s on 16 vCPUs (Intel Xeon)."]}